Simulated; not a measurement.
{"formula": "NbCuGe", "space_group": "Pnma", "property": "plasma frequency and Fermi velocity", "method": {"name": "r²SCAN", "program": "The DFT code and BoltzTraP2 26.3.1", "known_error": "In our tests on 28 metals, its plasma frequencies missed the measured ones by 13% in the median and were mostly too high, most of all in the magnets Fe and FeSn, at 1.7 and 2.6 times the measured."}, "notes": ["BoltzTraP2 interpolated the bands from 9750 irreducible k-points. The sums over the Fermi surface are at 300 K, without spin–orbit coupling. The plasma frequency is Drude's, unscreened. All electrons are taken to have one mean free path λ, which isn't calculated. Correlations that make electrons heavier are left out."], "caution": "Some of these results are doubtful; see the notes after them.", "values": {"plasma_frequency_eV": 1.79, "rms_fermi_velocity_1e5_m_per_s": 4.59, "resistivity_times_mean_free_path_1e-16_ohm_m2": 73.6, "lowest_plasma_frequency_eV": 1.66, "highest_plasma_frequency_eV": 1.97, "resistivity_times_mean_free_path_along_best_axis_1e-16_ohm_m2": 63.3, "resistivity_times_mean_free_path_along_worst_axis_1e-16_ohm_m2": 82.4}, "structure": {"cell": {"a": 6.381, "b": 3.736, "c": 7.411}, "sites": [["Nb", "4c", 0.0159, 0.25, 0.1652], ["Cu", "4c", 0.1584, 0.25, 0.5723], ["Ge", "4c", 0.283, 0.25, 0.8784]], "relaxed_in": "r²SCAN", "starting_structure": "a calculated one from the Alexandria database"}, "ground_state": {"method": "r²SCAN", "program": "dft", "energy_above_hull_meV_per_atom": 15, "magnetic_order": "none"}, "notes_on_the_results": {"notes": ["The plasma frequency is 1.97 eV along a, 1.72 along c and 1.66 along b, with a root mean square of 1.79. On their own k-mesh, these sums have 0.086 states per eV and atom at the Fermi level.", "The resistivity times λ is 63.3 × 10⁻¹⁶ Ω m² along a, 78.0 along b and 82.4 along c, with a harmonic mean of 73.6.", "These figures aren't quite converged: between the two densest k-meshes that were used, the lowest, the middle and the highest plasma frequency differ by 0.06, 0.07 and 0.07 eV, and their root mean square by 4%.", "The remaining notes are on the crystal's structure and ground state.", "The crystal lies 15 meV per atom above another structure of this formula, one from OQMD in space group P4/nmm."]}, "run_times": {"this_property": ["r²SCAN single point with band energies, 23 runs (12 atoms, 270 k-points): from 9 s (bands at 84 k-points) to 57 s (bands at 900 k-points) on 16 vCPUs, summing to 13 min.", "BoltzTraP2, band interpolation and Boltzmann transport, 4 runs (12 atoms, 6 bands): from 2 s (84 irreducible k-points) to 9 s (1,344 irreducible k-points) on 4 vCPUs (AMD EPYC), summing to 17 s.", "BoltzTraP2, band interpolation and Boltzmann transport, 2 runs (12 atoms, 6 bands): 50 s (3,600 irreducible k-points) and 6.4 min (9,750 irreducible k-points) on 32 vCPUs (AMD EPYC).", "Together these used 7.3 vCPU-hours."]}}